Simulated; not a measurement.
{"formula": "Ca2HfO4", "space_group": "Pbam", "property": "point defect", "of": {"defect": "Li on Ca's site"}, "method": {"name": "HSE06 supercell at one k-point, with the atoms held where r²SCAN left them after a search in PBEsol, and corrected for its size", "program": "VASP 6.6.1, with our DFT code for the band gap and the permittivities, and pydefect 0.10.1 for the correction", "known_error": "Only two deep acceptors' levels were checked, which were 0.06 and 0.13 eV deeper than measured; it binds localised holes less deeply than our study in r²SCAN, by up to 2 eV in the widest gaps."}, "notes": ["Charges from +1 to −1 were calculated, in a supercell of 84 atoms whose images lie 11.3 Å apart. There, at one mean-value k-point, away from Γ, VASP relaxed ten defect structures with PBEsol, and then, with r²SCAN, the best at each charge that the defect held. A relaxation stops, often at its first step in the second functional, once it is predicted to gain under 4 meV more in the first or 8 meV in the second, and that gain is counted. One that runs out of steps may have up to 50 meV left. The size correction (after Kumagai and Oba) uses a static permittivity of 12 to 23 by axis.", "VASP then ran HSE06 on three of the defect's structures and on the perfect cell, with the atoms held. Those are the states that were stable in r²SCAN or might become so, and the hybrid hasn't tested any other charge. The valence-band top is the perfect cell's highest level, moved by r²SCAN's step from its k-point to the true top, and the gap of 5.5 eV is HSE06's by our DFT code. These values leave out spin–orbit coupling, which hardly changes the ground state's gap.", "This Li has no valence electron left to give once the defect's charge is −1, so at +1 the further holes are on the host's atoms. Only the nearest neighbours are listed, so longer bonds may be left out.", "The remaining notes are on the crystal's structure and ground state.", "The gap in r²SCAN is typically 20 to 30% too narrow, by our tests."], "caution": "Some of these results are doubtful; see the notes after them.", "values": {"host_band_gap_eV": 5.47, "stable_charges": [1, -1], "transition_levels": [{"charges": "+1/-1", "above_valence_band_eV": 0.77, "below_conduction_band_eV": 4.69}]}, "structure": {"cell": {"a": 5.709, "b": 9.847, "c": 3.263}, "sites": [["Ca", "4g", 0.0668, 0.3195, 0], ["Hf", "2b", 0, 0, 0.5], ["O", "4g", 0.2278, 0.0444, 0], ["O", "4h", 0.1378, 0.8065, 0.5]], "relaxed_in": "r²SCAN", "starting_structure": "a calculated one from the Materials Project"}, "ground_state": {"method": "r²SCAN", "program": "our DFT code", "energy_above_hull_meV_per_atom": 3, "magnetic_order": "none"}, "notes_on_the_results": {"notes": ["As the Fermi level rises through the gap, the defect's charge goes from +1 to −1. (+1/−1) lies 0.77 eV above the valence-band top and 4.69 eV below the conduction-band bottom. It takes more than one electron at once (negative U), and there the charge 0 lies 0.14 eV higher.", "Counting from the valence-band top, the study from r²SCAN's energies, in the same gap, has (+1/0) unsettled at 0.34 eV; (0/−1) at 0.97 eV. That study's energy at a charge of 0 isn't plain r²SCAN's, whose self-interaction tends to spread a carrier. The trapped hole's energy is taken from its orbital, as calculated in the same structure without that carrier.", "At a charge of −1, it has 7 O at 2.29 to 2.90 Å, where Ca had 7 O at 2.35 to 2.86 Å. At a charge of +1, it has 6 O at 2.00 to 2.48 Å, where Ca had 7 O at 2.35 to 2.86 Å (of which 1 O is now 3.37 Å away), and lies 0.4 Å off the site, and one O atom has moved 1.2 Å off its site, and two O have formed a bond of 1.53 Å.", "At a charge of +1, HSE06 leaves a force of 0.9 eV/Å, net of any in the perfect cell, on an atom, so that state might gain up to some tenths of an eV by relaxing. With self-interaction taken out, the study in r²SCAN traps a hole 0.97 eV from the valence-band top, at a charge of 0. Methods can differ by half an eV or more on such a carrier, even on one structure.", "HSE06 often makes so wide a gap too narrow, by a few tenths of an eV or, in the widest, by over 2 eV, so levels may lie further from one edge or both than is given, and one just inside the true gap may be missed.", "The remaining notes are on the crystal's structure and ground state.", "Learned potentials relaxed some other structures of this formula and put them higher, and DFT didn't calculate them, so one may still be lower."]}, "run_times": {"this_property": ["Our DFT code, r²SCAN single point (14 atoms, 60 k-points): 6 s on 4 vCPUs (AMD EPYC).", "Our DFT code, HSE06 single point with band energies (14 atoms, 30 k-points, bands at 2 k-points): 39 s on 16 vCPUs (AMD EPYC).", "Our DFT code, r²SCAN single point with band energies (14 atoms, 135 k-points, bands at 4 k-points): 11 s on 4 vCPUs (AMD EPYC).", "Our DFT code, r²SCAN DFPT Γ-point phonons, permittivity and Born charges with their ground state (14 atoms, 60 k-points, further k-points of its own for the field's response): 1.9 min on 4 vCPUs (Intel Xeon 6975P-C).", "pydefect, finite-size charge corrections, 21 runs: 2 to 4 s each on 4 vCPUs, summing to 52 s.", "Its runs, timed or not, include those on the perfect crystal, and the semilocal search for the defect's structures."]}}